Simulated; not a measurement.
{"formula": "Y3MgCo", "space_group": "P-1", "property": "magnetic ground state among collinear orders", "method": {"name": "r²SCAN", "program": "dft", "known_error": "On metals of V to Ni other than oxides and halides in our tests, it told rightly whether a magnet has a net moment or is an antiferromagnet in 82 of 96, made strong magnets' net moments 14% too large on average, and gave moments to 13 of 22 that have no magnetic order. Its competing phases and elements may have used any of our builds. Put on one zero, their energies agreed within 0.13 meV per atom in nine of ten, but about one magnetic run in fifty ended in another state."}, "notes": ["The moments are spins alone, and a site's is that within a sphere whose radius is about 0.4 of its atom's shortest bond.", "A label such as Y2 counts that element's sites, in the structure's order.", "r²SCAN puts the magnetic metals Cr, Fe and Co too low in energy beside many of their compounds, so one that has been made can seem unstable, most of all where that element is among its competing phases.", "Plain r²SCAN's moments in the antiferromagnetic metals that we tested were about right where the measured ones are large, but 1 to 2 μB too high where those are about 2 μB or less. Plain r²SCAN also gives moments, small or large, to many metals that have no magnetic order."], "caution": "Some of these results are doubtful; see the notes after them.", "values": {"magnetic_order": "antiferromagnetic", "kind_of_order_is_decided_in_this_method": true, "net_moment_μB_per_formula_unit": 0.0, "site_moments_μB": {"Y2": [0.16, -0.16], "Y3": [0.11, -0.11], "Co": [1.28, -1.28]}, "list_of_orders": [{"order": "the ground state's order (spins opposed in none of the Co–Co pairs at 2.30 Å, none at 4.16 Å, all at 4.73 Å and none at 7.95 Å)", "energy_meV_per_magnetic_atom": -22}, {"order": "spins opposed in none of the Co–Co pairs at 2.30 Å, none at 4.16 Å, none at 4.73 Å and all at 7.95 Å", "energy_meV_per_magnetic_atom": -5.2}, {"order": "spins opposed in none of the Co–Co pairs at 2.30 Å, all at 4.16 Å, all at 4.73 Å and none at 7.95 Å", "energy_meV_per_magnetic_atom": -4.7}, {"order": "spins opposed in none of the Co–Co pairs at 2.30 Å, none at 4.16 Å, all at 4.73 Å and all at 7.95 Å", "energy_meV_per_magnetic_atom": -4.5}, {"order": "parallel spins on Co", "energy_meV_per_magnetic_atom": 0}, {"order": "spins opposed in all of the Co–Co pairs at 2.30 Å, none at 4.16 Å, all at 4.73 Å and all at 7.95 Å (0.8 μB on Co)", "energy_meV_per_magnetic_atom": 74}]}, "structure": {"cell": {"a": 5.574, "b": 6.37, "c": 8.663, "alpha": 71.44, "beta": 78.39, "gamma": 66.02}, "sites": [["Y", "2i", 0.0204, 0.1833, 0.1032], ["Y", "2i", 0.3668, 0.4673, 0.2272], ["Y", "2i", 0.3702, 0.163, 0.6901], ["Mg", "2i", 0.106, 0.7429, 0.5267], ["Co", "2i", 0.4615, 0.8429, 0.9859]], "relaxed_in": "r²SCAN", "starting_structure": "a calculated one from the Alexandria database"}, "ground_state": {"method": "r²SCAN", "program": "dft", "energy_above_hull_meV_per_atom": 64}, "notes_on_the_results": {"notes": ["By their coarse meshes of k-points, the list's energies can be several meV off.", "Spins are parallel out to 4.14 Å, and opposed in all of the Co–Co pairs at 4.69 Å and in all at 5.57 Å. The spins form alternating (100) layers, 5.1 Å apart.", "This is the lowest state found from 17 collinear starts. The list's distances and energies, per Co, are from rougher runs with fewer k-points, on the structure relaxed from parallel spins. With the two compared states relaxed and with the full k-points, this state lies 23 meV per Co below the state whose large Co spins are parallel. The list leaves out further states, from +2.2 up."]}}